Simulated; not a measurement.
{"material": "Pd₅In₃ with Sb on 1 of 12 In sites", "family": "alloyed compounds of solder joints and wire bonds", "design": {"compound": "Pd5In3", "pad_additive": "none", "pad_percent": 10, "solder_additive": "Sb", "solder_percent": 10}, "formula": "Pd20In11Sb", "started_from": "a measured structure of the plain compound (Zeitschrift für Metallkunde 50, 534, 1959; Crystallography Open Database 1539292)", "space_group_of_that_start": "Pbam", "method": "r²SCAN, at 0 K, with the cell and atoms relaxed and without spin–orbit coupling", "check_against_measurements": {"summary": "For plain compounds the change of volume passed its check against diffraction, where differences between two missed by 1.6 percentage points (root mean square, 106 crystals), or 2.1 for those of Fe and Co (19). So did an additive's effect on it in alloys without Fe or Co, missing by 0.8 in 10 series. The heat was compared with calorimetry on 52 crystals, and on 11 additions, whose effects it missed by 3.7 kJ for each mole of atoms, against a bar of 2.5, and the energy above rivals is unchecked.", "properties": {"change of volume": {"bar": "missed, with an error in an additive's effect of 1.01 percentage points in alloys with Fe or Co, the only ones that missed, against a bar of 1 and 1.7 for predicting no change", "least_change_taken_as_resolved": "2.2 percentage points"}, "heat of reaction": {"bar": "missed, with an error in a change of 11 kJ for each mole of atoms, against a bar of 8 and 27 for predicting no change", "least_change_taken_as_resolved": "11.1 kJ/mol of atoms"}}}, "warnings": "The compound is in the lowest of the ordered structures that were tried, which isn't always the one that is known, and it may form only when hot or under pressure. Most measured compounds of Cu, Ni, Fe and Co give out more heat than is calculated, so a positive heat needn't mean that one doesn't form. The rivals are the elements and a list of binary compounds, calculated in the same way, with no solid solutions or ternary compounds. Phonons aren't tested.", "volume_change_on_forming_from_the_solid_elements_percent": -13.08, "heat_of_formation_kJ_per_mole_of_atoms": -54.97, "energy_above_its_rivals_kJ_per_mole_of_atoms": 0.7, "rivals_lowest_mixture_by_shares_of_the_atoms": {"Pd2Sb": 0.063, "Pd5In3": 0.917, "PdSb": 0.021}, "largest_move_of_an_atom_on_relaxing_angstrom": 0.17, "largest_strain_of_the_cells_shape_percent": 0.6, "passes_the_test_of_stability": true, "test_of_stability": "On relaxing, no atom moves by over 0.6 Å and the cell's shape strains by at most 12%. The crystal also lies at most 5 kJ for each mole of atoms above its rivals, or, if the compound without additives already lies above its own rivals, at most 5 kJ more than that.", "volume_cubic_angstrom_per_atom": 16.815, "density_g_per_cm3": 10.842, "structure_before_relaxing": {"cell_angstrom": [[5.6566, -4.2818, 0.0], [5.6566, 4.2818, 0.0], [-5.6566, 0.0, 11.1313]], "symbols": ["Pd", "Pd", "Pd", "Pd", "Pd", "Pd", "Pd", "Pd", "Pd", "Pd", "In", "In", "In", "In", "In", "In", "Pd", "Pd", "Pd", "Pd", "Pd", "Pd", "Pd", "Pd", "Pd", "Pd", "In", "Sb", "In", "In", "In", "In"], "fractional_positions": [[0.75, 0.75, 0.0], [0.75, 0.75, 0.5], [0.84, 0.84, 0.27], [0.66, 0.66, 0.73], [0.57, 0.57, 0.23], [0.93, 0.93, 0.77], [0.715, 0.215, 0.61], [0.285, 0.785, 0.39], [0.605, 0.105, 0.89], [0.395, 0.895, 0.11], [0.0, 0.0, 0.5], [0.5, 0.5, 0.0], [0.845, 0.345, 0.85], [0.155, 0.655, 0.15], [0.495, 0.995, 0.65], [0.505, 0.005, 0.35], [0.25, 0.25, 0.0], [0.25, 0.25, 0.5], [0.34, 0.34, 0.27], [0.16, 0.16, 0.73], [0.07, 0.07, 0.23], [0.43, 0.43, 0.77], [0.215, 0.715, 0.61], [0.785, 0.285, 0.39], [0.105, 0.605, 0.89], [0.895, 0.395, 0.11], [0.5, 0.5, 0.5], [0.0, 0.0, 0.0], [0.345, 0.845, 0.85], [0.655, 0.155, 0.15], [0.995, 0.495, 0.65], [0.005, 0.505, 0.35]]}, "structure_after_relaxing": {"cell_angstrom": [[5.6552, -4.2962, -0.0186], [5.6552, 4.2962, -0.0186], [-5.6917, 0.0, 11.0923]], "symbols": ["Pd", "Pd", "Pd", "Pd", "Pd", "Pd", "Pd", "Pd", "Pd", "Pd", "In", "In", "In", "In", "In", "In", "Pd", "Pd", "Pd", "Pd", "Pd", "Pd", "Pd", "Pd", "Pd", "Pd", "In", "Sb", "In", "In", "In", "In"], "fractional_positions": [[0.75277, 0.75277, 0.00129], [0.75137, 0.75137, 0.50333], [0.83738, 0.83738, 0.25545], [0.66099, 0.66099, 0.7418], [0.58275, 0.58275, 0.24482], [0.92043, 0.92043, 0.76007], [0.70741, 0.20681, 0.60693], [0.29259, 0.79319, 0.39307], [0.60501, 0.10121, 0.89399], [0.39499, 0.89879, 0.10601], [0.0, 0.0, 0.5], [0.5, 0.5, 0.0], [0.84127, 0.34857, 0.85418], [0.15873, 0.65143, 0.14582], [0.48518, 0.9877, 0.64345], [0.51482, 0.0123, 0.35655], [0.24723, 0.24723, -0.00129], [0.24863, 0.24863, 0.49667], [0.33901, 0.33901, 0.2582], [0.16262, 0.16262, 0.74455], [0.07957, 0.07957, 0.23993], [0.41725, 0.41725, 0.75518], [0.20681, 0.70741, 0.60693], [0.79319, 0.29259, 0.39307], [0.10121, 0.60501, 0.89399], [0.89879, 0.39499, 0.10601], [0.5, 0.5, 0.5], [0.0, 0.0, -0.0], [0.34857, 0.84127, 0.85418], [0.65143, 0.15873, 0.14582], [0.9877, 0.48518, 0.64345], [0.0123, 0.51482, 0.35655]]}, "additives_sites": "One ordered arrangement, the lowest that the learned potential PET-MAD found on relaxing candidates. It also gave the starting volume.", "unused_percentage": "Where the design's additive is \"none\", nothing is added, and the percentage beside it has no effect.", "run_times": ["search of arrangements with the learned potential PET-MAD (32 atoms): 18 s on 16 vCPUs (AMD EPYC).", "r²SCAN relaxation of the cell, 2 runs (32 atoms): 382 to 662 s each on 16 vCPUs (Intel Xeon).", "r²SCAN bands in the DFT code (32 atoms): 145 s on 16 vCPUs (Intel Xeon)."]}